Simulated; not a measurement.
{"formula": "V6NiPt", "space_group": "Pm-3", "property": "optical response and colour of a metal", "method": {"name": "r²SCAN", "program": "dft", "known_error": "In our tests on 21 metals, its reflectance near 633 nm missed the measured one by 4 percentage points in the median, but by 19 to 28 in copper, TiN and AuAl₂, and in an earlier test by 38 in VN."}, "notes": ["The spectrum is that of independent particles, without local fields or spin–orbit coupling. The free electrons' damping isn't calculated, but taken as 0.1 eV. The transitions between bands are smeared by 0.1 eV, and their lifetimes, which would smooth peaks and dips, are left out.", "A reflectance is a flat surface's at normal incidence, and the colour is that of its mirror reflection in daylight. They and ε are means over polarisations. The film is free-standing and has that mean ε, and the sunlight is AM1.5G. The sphere is far smaller than the wavelength, and a value for a range is a mean over photon energy.", "These are the figures of the magnetic order that is given, and can change much with that order. The plasma energy and colour can be far off if the moments are false. Its magnetic order, with its orbitals, has less symmetry than the structure, and so adds to any difference between polarisations. Domains, or warmth, would average that part out.", "The lowest plasmon is taken as the first energy at which ε₁ rises through zero with an ε₂ under 2, or under 5 if that zero is sharp. The strongest peak of energy loss can lie far higher. Over 8 eV ε₁ often grazes zero, so the plasmon can be many eV wide, and another zero could have counted. Its energy hasn't been tested against measurement."], "caution": "The crystal's structure or ground state is in some doubt; see the notes after the results.", "structure": {"cell": {"a": 4.722}, "sites": [["V", "6f", 0.245, 0, 0.5], ["Ni", "1a", 0, 0, 0], ["Pt", "1b", 0.5, 0.5, 0.5]], "relaxed_in": "r²SCAN", "starting_structure": "a calculated one from the Open Quantum Materials Database"}, "values": {"unscreened_plasma_energy_of_free_electrons_eV": 2.47, "least_unscreened_plasma_energy_over_polarisations_eV": 2.26, "polarisation_of_plasmon_and_onset": "in the direction in which the crystal conducts best", "lowest_plasmon_eV": 11.41, "interband_onset_eV": null, "reflectance_percent": {"450 nm": 60, "550 nm": 68, "633 nm": 70, "650 nm": 69}, "permittivity_at_633_nm": {"ε1": -12, "ε2": 43}, "interband_ε2": {"0.5 eV": 112, "0.75 eV": 77, "1 eV": 59, "1.25 eV": 59, "1.5 eV": 55, "2 eV": 41, "3 eV": 18, "5 eV": 8.7}, "plasmonic_quality_−ε1/ε2_at_633_nm": 0.27, "colour_CIELAB": {"L*": 86, "a*": -1, "b*": 7, "C*": 7}, "sunlight_absorbed_by_an_opaque_piece_percent": 33, "daylight_through_a_10_nm_film_percent": 13, "absorption_of_a_small_sphere_in_water_um2_per_um3": {"400 to 700 nm": 11, "700 to 1350 nm": 2.6}, "mean_interband_ε2_from_800_to_2500_nm": 67}, "ground_state": {"method": "r²SCAN", "program": "dft", "energy_above_hull_meV_per_atom": 21, "magnetic_order": "antiferromagnetic"}, "notes_on_the_results": {"notes": ["The free electrons' plasma energy is 2.47 eV (2.6 at 43° from b, 2.5 along a and 2.3 at 43° from c). The plasmon is given for light polarised in the direction in which the crystal conducts best. That polarisation's ε₁ first rises through zero at 0.16 eV, but with an ε₂ of 347 that is too damped to count as a plasmon. The lowest zero that is sharp, or has little loss, is the plasmon at 11.41 eV.", "For light polarised in the direction in which the crystal conducts best, the ε₂ of the transitions between bands is already over 1 at 0.3 eV, the lowest energy that is looked at, so no onset is given. A clear window, in which it stays under 1 just above the plasmon, is looked for only where the plasmon lies under 5 eV.", "The absorption of a small sphere of it in water has no strong, clear peak between 0.5 and 5 eV, but rises to 55 μm² per μm³ by 5 eV. The sphere's plasmon needs ε₁ near −3.5 and a small ε₂.", "From 0.3 eV, the lowest energy that is looked at, to 0.65 eV, ε₁ is negative for one polarisation and positive for another, and that is the widest of several such stretches. But to count as hyperbolic it has to be larger in size than ε₂ in both, and no such range is 0.05 eV wide. Within that stretch it comes nearest at 0.39 eV, where ε is −19 + 170i along a and 19 + 158i at 21° from b.", "The remaining notes are on the crystal's structure and ground state.", "DFT often gives a metal weak moments that the real one lacks, so this one's may not be real."]}, "run_times": {"this_property": ["r²SCAN single point with independent-particle optics (8 atoms, 896 k-points, 74 empty bands, spin-polarised): 72 min on 16 vCPUs (AMD EPYC)."]}}